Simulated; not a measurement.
{"reaction": "Ga(OMe)3 + H2O → Ga(OH)(OMe)2 + MeOH", "what": "Exchange of OMe in trimethoxogallium with H2O, in the gas", "ligands": {"OMe": "methoxo", "OH": "hydroxo"}, "about": "Each species is calculated as one uncharged molecule in vacuum, in its lowest form found, whatever its form in a real solid, liquid or vapour. Molecules are chosen to fill series, and some have never been made.", "series": ["Exchange of OMe in M(OMe)3 with H2O, in the gas", "Exchange of X in GaX3 with H2O, in the gas", "Exchange of OMe in Ga(OMe)3 with a co-reactant, in the gas"], "method": {"program": "The DFT code, in Gaussian basis sets, with all electrons and scalar relativity (X2C).", "structures": "Shapes, conformers and spins were searched with the learned potential OrbMol-v2. The lowest few of each spin were then relaxed in PBE0-D3(BJ), which also gave the harmonic vibrations. That used x2c-TZVPPall on C and H, and the energies' basis on other atoms.", "energies": "Single points on those structures, each with a search for lower electronic states, in x2c-TZVPPall (quadruple zeta from K on) with added diffuse functions, and with no counterpoise correction. Open shells are unrestricted, and so is a singlet where that lowers it. Each species has the spin that is lowest in ωB97M-V, which is the main method. ωB97M(2) is a double hybrid.", "CCSD(T)": "On restricted Hartree–Fock orbitals, in x2c-TZVPPall, plus MP2's change on going to x2c-QZVPPall with added diffuse functions. Hf to Hg instead have cc-pwCVTZ-PP and cc-pwCVQZ-PP, with core potentials. The valence is correlated, with any shells just under it, and the rest is frozen. It isn't extrapolated to a complete basis.", "thermal_terms": "An ideal gas at 1 bar, of rigid rotors with PBE0-D3(BJ)'s unscaled harmonic vibrations. The entropy of modes under about 100 cm⁻¹ is damped by Grimme's formula. Only one conformer counts, so entropies and free energies of floppy molecules are rough. All the methods share these terms, and the spin–orbit shift.", "charges_and_bond_orders": "Intrinsic charges and spin populations come from the DFT code's own form of intrinsic atomic orbitals, and bond orders are Wiberg–Mayer indices in similar orbitals.", "spin_orbit_coupling": "Only degenerate radicals' first-order lowering is counted, from their PBE0 orbitals, or for a free atom from the DFT code's built-in PBE atom."}, "check_against_measurements": "This reaction counts as unchecked, as the check had too few cases like it. On 30 measured exchange enthalpies (nearly all the mean, per ligand, of replacing all of a centre's halides, methyls or hydrides with HF or water), ωB97M-V is off by a mean of 5 kJ/mol (11%), and passes the marks that were set beforehand.", "check_of_the_search": "Of 139 random reactions that were searched again, with 2.5 times the effort and other random starts, 0 of 263 species and 2 of 32 saddles came out over 4 kJ/mol lower. The largest fall in a barrier was 41 kJ/mol (13%). The reaction enthalpies moved by a mean of 0.1 kJ/mol (0.04%). That leaves out 1 whose repeat hadn't ended.", "products_less_reactants": {"enthalpy_at_298_K_kJ_per_mol": {"ωB97M-V": -3.3, "PBE0-D3(BJ)": -3.7, "r²SCAN-D4": -3.0, "ωB97M(2)": -2.5, "CCSD(T)": -1.4}, "agreement": "The 5 values leave its sign open, as at least one is within 4 kJ/mol of zero. They span 2 kJ/mol.", "its_parts_kJ_per_mol": {"ωB97M-V electronic energy": -4.7, "spin–orbit shift": 0.0, "PBE0-D3(BJ) zero-point energy": 5.0, "heating to 298 K": -3.7}, "PBE0-D3(BJ)_entropy_at_298_K_J_per_mol_K": 16, "ωB97M-V_Gibbs_energy_at_1_bar_kJ_per_mol": {"298 K": -8, "500 K": -13, "700 K": -19}, "D3(BJ)_dispersion's_part_of_PBE0's_value_kJ_per_mol": 2.4}, "barrier": {"path": "One step, in the reactant's spin, in which one molecule of the co-reactant binds to the centre, and passes a hydrogen to the leaving ligand's donor atom. No other mechanism was searched, and one may be faster. Any complex of the two reactants isn't calculated here. Where a Lewis acid meets a base such as NH3 or H2O, the barrier from their complex can be higher by 100 kJ/mol or more.", "search": "It's the lowest found in 32 tries with the learned potential OrbMol-v2, refined in PBE0-D3(BJ). Only the potential's own saddle, which lies close by, was followed downhill to both sides.", "check_against_measurements": "This kind of step is unchecked, as the check had no such case. A check on 9 measured activation energies (of β-hydride elimination from alkyls of B, Al and Ga, and of the decay of SiH4, Si2H6 and GeH4) missed its marks, as only 5 gave a saddle in PBE0. With ωB97M-V added for such saddles, 9 of the same cases give one, and ωB97M-V is off by a mean of 10 kJ/mol (6.3%), and most on Si2H6, whose saddle lies under its products. Its changes between like molecules are 83% off, and too few are clear for a verdict.", "notes": ["The saddle lies below the separate reactants, which first bind to each other.", "In enthalpy the saddle lies below the separate products, so parting those takes more than this barrier."], "from_the_separate_reactants_to_the_saddle_without_tunnelling": {"enthalpy_at_298_K_kJ_per_mol": {"ωB97M-V": -36.2, "PBE0-D3(BJ)": -41.3, "r²SCAN-D4": -48.2, "ωB97M(2)": -33.2, "CCSD(T)": -33.8}, "agreement": "The 5 values agree on its sign. They span 15 kJ/mol, or 42% of ωB97M-V's.", "its_parts_kJ_per_mol": {"ωB97M-V electronic energy": -30.8, "spin–orbit shift": 0.0, "PBE0-D3(BJ) zero-point energy": 1.0, "heating to 298 K": -6.4}, "PBE0-D3(BJ)_entropy_at_298_K_J_per_mol_K": -154, "ωB97M-V_Gibbs_energy_at_1_bar_kJ_per_mol": {"298 K": 10, "500 K": 41, "700 K": 71}, "D3(BJ)_dispersion's_part_of_PBE0's_value_kJ_per_mol": -7.3}, "saddle_in_PBE0-D3(BJ)": {"imaginary_wavenumber_cm⁻¹": 971, "breaking": [{"bond": "O–H", "length_Å": 1.199, "order": 0.43}, {"bond": "Ga–O", "length_Å": 1.934, "order": 0.48}], "forming": [{"bond": "O–H", "length_Å": 1.241, "order": 0.38}, {"bond": "Ga–O", "length_Å": 1.961, "order": 0.46}], "moving_hydrogen's_intrinsic_charge_e": 0.39, "centre's_intrinsic_charge_e": 1.26, "atoms_Å": "Ga 0.000 0.000 0.000; C 1.554 -0.666 -2.191; O 0.892 0.356 -1.485; H 0.856 -1.414 -2.585; H 2.076 -0.212 -3.038; H 2.296 -1.185 -1.574; C -0.741 2.633 0.528; O -0.867 1.275 0.879; H -0.622 2.785 -0.550; H 0.115 3.097 1.030; H -1.644 3.160 0.847; C 1.015 -1.021 2.580; O 0.802 -1.280 1.207; H 1.929 -0.436 2.705; H 1.138 -1.968 3.110; H 0.185 -0.464 3.025; O -1.103 -1.622 -0.014; H -0.263 -1.791 0.825; H -1.985 -1.502 0.344"}}, "rates": {"method": "Transition-state theory for this one path, with no tunnelling or recrossing, for a free precursor molecule in 100 Pa of the co-reactant. It's capped where the step or its reverse would outrun the collisions of hard spheres 5 Å across. Where the two bind by over about 90 kJ/mol, most of the precursor can be held as their complex, and reacts more slowly than this. It's the forward rate alone, in the high-pressure limit, so a small molecule at a reactor's pressure can be far slower, and a surface far faster. The rates aren't checked against measurements, and an error of 10 kJ/mol changes one 8-fold at 300 °C. The methods share their entropies, whose error can be tenfold too, and isn't in the spread.", "200 °C": {"log10_of_the_rate_per_s": {"ωB97M-V": 6.0, "PBE0-D3(BJ)": 6.5, "r²SCAN-D4": 7.0, "ωB97M(2)": 5.6, "CCSD(T)": 5.7}, "spread_across_methods_in_powers_of_ten": 1.3, "at the cap that the reactants' meeting sets": ["r²SCAN-D4"], "in_ωB97M-V": {"set_by": "the saddle", "ΔH_kJ_per_mol": -36, "log10_of_the_prefactor_of_exp(−ΔH/RT)_per_s": 1.9}}, "300 °C": {"log10_of_the_rate_per_s": {"ωB97M-V": 5.3, "PBE0-D3(BJ)": 5.8, "r²SCAN-D4": 6.4, "ωB97M(2)": 5.1, "CCSD(T)": 5.1}, "spread_across_methods_in_powers_of_ten": 1.4, "in_ωB97M-V": {"set_by": "the saddle", "ΔH_kJ_per_mol": -36, "log10_of_the_prefactor_of_exp(−ΔH/RT)_per_s": 2.1}}, "400 °C": {"log10_of_the_rate_per_s": {"ωB97M-V": 4.9, "PBE0-D3(BJ)": 5.3, "r²SCAN-D4": 5.9, "ωB97M(2)": 4.7, "CCSD(T)": 4.8}, "spread_across_methods_in_powers_of_ten": 1.2, "in_ωB97M-V": {"set_by": "the saddle", "ΔH_kJ_per_mol": -35, "log10_of_the_prefactor_of_exp(−ΔH/RT)_per_s": 2.2}}}, "species": [{"species": "Ga(OMe)3", "name": "trimethoxogallium", "formula": "C3H9GaO3", "spin": "singlet", "starts_relaxed": {"by the learned potential": 32, "by DFT, until clearly higher": 1}, "in_PBE0-D3(BJ)": {"bonds_to_the_centre": [{"ligand": "OMe", "count": 3, "distances_Å": {"Ga–O": 1.76}, "bond_order": 0.84, "relaxed_force_constant_N_per_m": 395, "ligand's_intrinsic_charge_e": -0.42}], "angles_degrees": {"O–Ga–O": [120]}, "centre's_charge_e": {"intrinsic": 1.27, "Bader": 1.88}, "dipole_moment_D": 0.0, "highest_filled_level_eV": -7.85, "orbital_gap_eV": 6.95, "zero_point_energy_kJ_per_mol": 328.5, "entropy_at_298_K_J_per_mol_K": 441, "strongest_harmonic_infrared_bands_[cm⁻¹,km/mol]": [[665, 191], [1113, 666], [1209, 51], [3013, 252], [3086, 185]], "atoms_Å": "Ga 0.000 0.000 0.000; C 0.867 -0.958 -2.456; O 0.198 0.064 -1.748; H 0.190 -1.392 -3.197; H 1.725 -0.533 -2.985; H 1.229 -1.764 -1.810; C -1.374 2.407 0.144; O -0.844 1.298 0.838; H -1.217 2.353 -0.938; H -0.907 3.326 0.512; H -2.450 2.473 0.330; C 0.507 -1.449 2.313; O 0.644 -1.363 0.910; H 1.498 -1.490 2.774; H -0.028 -2.367 2.570; H -0.036 -0.603 2.745"}}, {"species": "H2O", "name": "water", "formula": "H2O", "smiles": "O", "spin": "singlet"}, {"species": "Ga(OH)(OMe)2", "name": "hydroxodimethoxogallium", "formula": "C2H7GaO3", "spin": "singlet", "starts_relaxed": {"by the learned potential": 32, "by DFT, until clearly higher": 2}, "in_PBE0-D3(BJ)": {"bonds_to_the_centre": [{"ligand": "OH", "count": 1, "distances_Å": {"Ga–O": 1.767}, "bond_order": 0.87, "relaxed_force_constant_N_per_m": 389, "ligand's_intrinsic_charge_e": -0.43}, {"ligand": "OMe", "count": 2, "distances_Å": {"Ga–O": 1.76}, "bond_order": 0.84, "relaxed_force_constant_N_per_m": 397, "ligand's_intrinsic_charge_e": -0.43}], "angles_degrees": {"O–Ga–O": [120, 121]}, "centre's_charge_e": {"intrinsic": 1.28, "Bader": 1.88}, "dipole_moment_D": 0.21, "highest_filled_level_eV": -7.87, "orbital_gap_eV": 6.82, "zero_point_energy_kJ_per_mol": 255.1, "entropy_at_298_K_J_per_mol_K": 407, "strongest_harmonic_infrared_bands_[cm⁻¹,km/mol]": [[720, 117], [863, 108], [1113, 320], [3014, 160], [3086, 122]], "atoms_Å": "Ga 0.000 0.000 0.000; O 0.356 1.595 0.671; H 0.120 1.675 1.596; C 0.935 0.644 -2.536; O 0.365 -0.332 -1.690; H 0.263 0.835 -3.377; H 1.126 1.595 -2.029; H 1.884 0.272 -2.932; C -1.001 -2.545 0.478; O -0.717 -1.261 0.995; H -0.410 -3.294 1.013; H -2.060 -2.770 0.631; H -0.782 -2.636 -0.590"}}, {"species": "MeOH", "name": "methanol", "formula": "CH4O", "smiles": "CO", "spin": "singlet"}], "run_times": ["search over shapes, conformers and spins, with the learned potential OrbMol-v2, 4 runs (3 to 16 atoms): 13 to 97 s each on 4 vCPUs (AMD EPYC).", "PBE0-D3(BJ) relaxations and vibrations, in the DFT code (16 atoms): 135 s on 8 vCPUs (AMD EPYC).", "single points in four functionals, with PBE0's charges and bond orders, in the DFT code, 2 runs (16 to 19 atoms): 100 to 133 s each on 8 vCPUs (AMD EPYC).", "PBE0-D3(BJ) relaxations and vibrations, in the DFT code, 3 runs (3 to 13 atoms): 7 to 150 s each on 4 vCPUs (AMD EPYC).", "single points in four functionals, with PBE0's charges and bond orders, in the DFT code, 3 runs (3 to 13 atoms): 13 to 92 s each on 4 vCPUs (AMD EPYC).", "CCSD(T) in a triple-zeta basis, and MP2 in a quadruple-zeta one, in the DFT code, 3 runs (13 to 19 atoms): 74 to 491 s each on 16 vCPUs (AMD EPYC).", "CCSD(T) in a triple-zeta basis, and MP2 in a quadruple-zeta one, in the DFT code, 2 runs (3 to 6 atoms): 3 to 5 s each on 4 vCPUs (AMD EPYC).", "search for the saddle point, with the learned potential OrbMol-v2 (19 atoms): 374 s on 4 vCPUs (AMD EPYC).", "PBE0-D3(BJ) saddle search and vibrations, in the DFT code (19 atoms): 138 s on 8 vCPUs (AMD EPYC)."]}